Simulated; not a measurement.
{"film": "amorphous In–Zn oxide (In:Zn = 2:1)", "defect": "one added H", "series": "Added H atoms in amorphous In–Zn oxide (In:Zn = 2:1), from site to site", "method": "Plane-wave PAW DFT in our DFT code, at the one k-point (¼, ¼, ¼) and at the film's own fixed lattice. r²SCAN found the structures, with the middle of a smooth cutoff at 330 eV in the searches and then at 540 eV. HSE06, DD-PBE0 and HISS are single points at those structures, at 510 eV. DD-PBE0 has 1/ε∞ = 0.246 of exact exchange, by the film's calculated ε∞, and HISS is a double range-separated hybrid. An even number of electrons was relaxed without spin, and then tested for a lower magnetic state in r²SCAN, but in the hybrids only at saddles with a narrow gap. \"HSE06, relaxed\" is no single point, but has each structure converged again in HSE06. At each charge DFT relaxed starting structures about the site, and for a full shell that stayed there a learned potential proposed more. The lowest form at the site was taken, which needn't be the lowest in the cell. Where hops were searched, it then settled, step by step, into any lower minimum that it reaches with its electrons kept, either over less than 0.2 eV or, if that minimum is no hop away, by a way no higher than its lowest hop. Values are for the settled form unless they say otherwise. H was searched throughout one sphere, of radius 3.5 Å about an O, so its forms lie at different places. At +1 it's a hydroxyl. At −1 it was searched as H⁻ on metal, and separately as a hydroxyl beside two electrons that metals trap within 4.2 Å of the H, and a level takes the lower of those in each method unless it says otherwise. That second search mostly began by drawing two metals together as the O between them made way. It had no learned potential, hops or settling, so how fast its form arises is unknown, and charge 0 wasn't started from it. A hop moves an O or H by over 1.5 Å to another site, or changes what an H is bonded to. It keeps any trapped electrons at every minimum and saddle on its way, and in r²SCAN has a barrier back of at least 0.15 eV. Its barrier is r²SCAN's highest saddle over the start, with no zero-point energy or correction for images. Where it has several, those within 0.1 eV of that one were tested too, and some lower ones, as where its prefactor is large. Its rate adds the waiting time over any of them that lengthens the wait by a quarter or more in some method. An untested one may still be the slowest. A rate is along that one way, and counts no time in any minimum but the start. A hop's end may fall further. A single hop may be undone, so these aren't the activation energies of diffusion. Climbing-image nudged elastic bands (NEBs) ran towards the likeliest neighbouring minima. A saddle was sought at each hump, and any that converged was relaxed down both sides, until saddles, or NEBs with no hump, joined the two ends, or a few rounds had run. The lowest hops found are given, with each sort of end in turn. Rates are from harmonic transition-state theory with quantum modes and no thermal expansion, times Skodje and Truhlar's tunnelling factor for a parabolic barrier. A prefactor is one saddle's rate divided by exp(−barrier/kT), so it includes the zero-point energy, which the barrier leaves out. Every method's rate has r²SCAN's prefactor, in which any other mode within 15 cm⁻¹ of zero counts as 15. The modes are the whole cell's, at the lower cutoff. Structures and charges are r²SCAN's. In, Ga and Zn count as bonded to O within 2.65, 2.35 and 2.5 Å, and to H within 2.45, 2.2 and 2.25. A bond to O is broken or made if it passes that by 0.15 Å on both sides. Coordinates are in Å from the O, the vacant site, the H or the middle of two H.", "film's_making": "The film is modelled by 8 cubic, periodic and stoichiometric cells of 168 atoms, with no surface and no hydrogen of their own. A learned potential cooled each from a melt, at 30 K/ps from 1,900 to 700 K, at no pressure. Most compositions were cooled more slowly, but those like this one then tend to crystallise. r²SCAN relaxed the cells to zero pressure, though a cube keeps a shear stress of about 1 GPa, and aged them: it put a vacancy (neutral, and +2) or a proton at each O, or a hydride beside each metal atom, relaxed, undid that and relaxed again, and kept any form that was over 0.04 eV lower with no O–O or metal–metal bond. A wider search can still find lower ones. A sputtered or ALD film isn't made so, and its structure may differ.", "known_errors": "At 34 sites r²SCAN's search was repeated with twice the effort and another seed. Of their 50 lowest barriers, 37 stayed within 0.05 eV. The rest moved by a median of 24%, and three several-fold, mostly as the defect began in another form. At the full cutoff and with opposite finite differences, 12 hops' r²SCAN prefactors moved by 0.08 of a decade (root mean square; 20%), but the harmonic approximation itself wasn't tested. Converged again in cells eight times as large, in r²SCAN at the lower cutoff, 61 barriers moved by 0.10 eV (root mean square; 12% of their mean), and most where the defect rearranges the film widely. Nine more had saddles whose filled level lay over r²SCAN's conduction edge or within 0.3 eV of it, and at least four of those ionised. Even with their electrons kept at the defect, the nine fell by 25% on average (17% in HSE06 at those structures), and two by over 75%. At the same structures, 31 r²SCAN barriers differed in VASP by 0.05 eV (root mean square; 6%). Against the RPA at the same structures, 36 barriers of defects with H were on average 12% lower in r²SCAN, and 7 to 8% in HSE06 and DD-PBE0, while HISS's scattered by 12%. For 24 of bare vacancies, the root mean square difference was 5% in HSE06 and DD-PBE0, 10% in r²SCAN and 14% in HISS. ", "lab_check": "We found no measurement of single hops in a film, or of H⁻'s, so only H⁺'s long-range diffusion was tested. For H⁺ in crystalline In₂O₃, HSE06's diffusivity at 450 °C was 6 times the measured one, within our bar of 30 times, but its activation energy was 44% (0.21 eV) too high, which misses our bar of 25%. In amorphous InGaZnO₄, HSE06's diffusivity (a geometric mean of eight cells) was off from four measured ones by a factor of 12 (from the logarithms' root mean square), within the bar of 30, being about 12 times too low at 100 °C and 19 times too high at 400. Its activation energy was 54% (0.44 eV) over the slope through those four, which misses the bar of 25%, and the other methods' were 46 to 68% over. The search was widened after the first comparison, in which HSE06 had a factor of 14 and 61%. The four are from one study, by way of a later paper's figure, of films rich in H whose ratio we took to be 1:1:1, and don't lie on one line: deuterium's slope up to 200 °C is 0.89 eV, and H's from 300 °C is 1.29. In crystalline ZnO, where we set no bar as measured slopes disagree, HSE06's diffusivity at 300 °C was about 85 times two measured ones, which traps may lower. Models of films' anneals and transistors' drift that were built on like calculations have missed their tests against measurements.", "cell": {"atoms": "In48 Zn24 O96", "side_Å": 13.01, "film's_density_g/cm³": 6.48}, "site": "cell 7, site 115, an O that was chosen at random, apart from its cell's others", "charges": [{"charge": "+1", "start": {"hydrogen_is": "a hydroxyl", "hydrogen": [{"nearest_O_Å": 0.969, "next_O_Å": 2.45, "between_those_O_Å": 2.89, "nearest_O's_metals": "Zn at 2.04 Å (5 O), In at 2.26 Å (6 O)", "Bader_charge_e": 0.56}]}, "search": "20 relaxations at neighbouring places, 50 NEBs and 49 saddles, after pooling with another search in this cell", "hops": [{"hop": "the proton moves to another O", "saddles_on_the_way": 5, "at_the_highest": "a rearrangement on the way", "H_moves_Å": [3.59], "film's_change": {"furthest_move": "Zn by 1.43 Å", "move_over_0.5_Å": "5 Zn, 6 O and 2 In", "bonds_broken": "5 In–O and 3 Zn–O", "bonds_made": "4 In–O and 4 Zn–O"}, "saddle": {"its_unstable_mode_moves_most": "In", "hydrogen": [{"nearest_O_Å": 0.969, "next_O_Å": 2.47, "between_those_O_Å": 3.23, "nearest_O's_metals": "Zn at 2.17 Å (5 O), In at 2.19 Å (6 O)", "Bader_charge_e": 0.55}], "moving_O's_metals": "In at 2.12 Å (5 O), In at 2.17 Å (5 O), In at 2.31 Å (6 O)", "atoms_within_3.5_Å_of_the_moving_O_xyz": "O 0.00 0.00 0.00; In 1.29 -1.41 0.92; In -2.05 0.14 0.69; In 1.48 1.69 0.53; H 1.92 0.52 -1.76; In -1.10 -0.43 -2.44; O -2.49 0.42 -1.30; O 2.32 0.20 1.89; O 2.59 0.95 -1.21; O -0.13 3.07 -0.28; O 0.85 -3.23 -0.02; O -2.41 -1.47 2.00; O 0.48 -2.17 2.67; O -2.28 1.93 1.79", "imaginary_wavenumber_cm⁻¹": 83}, "end": {"hydrogen_is": "a hydroxyl", "hydrogen": [{"nearest_O_Å": 0.99, "next_O_Å": 1.79, "between_those_O_Å": 2.76, "nearest_O's_metals": "Zn at 1.95 Å (4 O), Zn at 2.05 Å (4 O), Zn at 2.10 Å (4 O)", "Bader_charge_e": 0.59}]}, "end_over_the_start_eV": {"r²SCAN": 0.37, "HSE06": 0.41, "DD-PBE0": 0.41, "HISS": 0.48, "HSE06, relaxed": 0.36}, "barrier_eV": {"r²SCAN": 0.6, "HSE06": 0.62, "DD-PBE0": 0.62, "HISS": 0.74, "HSE06, relaxed": 0.62}, "barrier's_range_across_methods": {"eV": 0.13, "percent_of_their_mean": 21}, "zero-point_change_eV": -0.04, "other_saddles_that_slow_it": [{"over_r²SCAN's_highest_eV": {"r²SCAN": -0.01, "HSE06": -0.05, "DD-PBE0": -0.05, "HISS": -0.16}, "imaginary_wavenumber_cm⁻¹": 274, "zero-point_change_eV": -0.03, "prefactor_THz": {"100 °C": 9.4, "250 °C": 8.4, "400 °C": 8.1}}, {"over_r²SCAN's_highest_eV": {"r²SCAN": -0.05, "HSE06": -0.02, "DD-PBE0": -0.03, "HISS": -0.05}, "imaginary_wavenumber_cm⁻¹": 59, "zero-point_change_eV": -0.04, "prefactor_THz": {"100 °C": 35.0, "250 °C": 29.0, "400 °C": 27.0}}], "rates": {"100 °C": {"prefactor_THz": 32.0, "log10_of_the_rate_per_second": {"r²SCAN": 4.8, "HSE06": 4.8, "DD-PBE0": 4.7, "HISS": 3.5, "HSE06, relaxed": 4.8}, "range_in_decades": 1.4, "H's_rate_over_D's": 1.3}, "250 °C": {"prefactor_THz": 28.0, "log10_of_the_rate_per_second": {"r²SCAN": 7.0, "HSE06": 7.0, "DD-PBE0": 7.0, "HISS": 6.2, "HSE06, relaxed": 7.1}, "range_in_decades": 0.9, "H's_rate_over_D's": 1.2}, "400 °C": {"prefactor_THz": 27.0, "log10_of_the_rate_per_second": {"r²SCAN": 8.3, "HSE06": 8.3, "DD-PBE0": 8.3, "HISS": 7.7, "HSE06, relaxed": 8.3}, "range_in_decades": 0.6, "H's_rate_over_D's": 1.2}}, "notes": ["Its rates, and H's over D's (in r²SCAN), count the other saddles given too, while the barrier and the prefactor beside them are those of r²SCAN's highest alone. A height over it is from single points at both saddles, as the search left them, with spin tested only at a narrow gap. Relaxed HSE06 takes HSE06's."]}, {"hop": "the proton moves to another O", "saddles_on_the_way": 2, "H_moves_Å": [2.02], "film's_change": {"furthest_move": "Zn by 1.46 Å", "move_over_0.5_Å": "4 Zn, 4 O and 2 In", "bonds_broken": "5 In–O and 2 Zn–O", "bonds_made": "4 In–O and 3 Zn–O"}, "saddle": {"its_unstable_mode_moves_most": "H", "hydrogen": [{"nearest_O_Å": 1.191, "next_O_Å": 1.26, "between_those_O_Å": 2.45, "nearest_O's_metals": "In at 2.13 Å (5 O), In at 2.31 Å (5 O), In at 2.40 Å (5 O)", "Bader_charge_e": 0.6}], "atoms_within_3.5_Å_of_the_moving_H_xyz": "H 0.00 0.00 0.00; O -0.36 -0.72 -0.88; O 0.42 0.77 0.90; Zn 1.73 -0.76 1.23; In -0.52 1.01 -2.11; In -2.61 -0.68 -0.03; O 1.56 1.26 -1.86; In 1.38 -2.03 -1.63; O -0.71 2.75 -0.96; In -0.66 1.30 2.64; O 2.80 -1.09 -0.38; O -2.12 -0.46 2.11; In 1.14 2.80 -0.02; O -2.69 1.04 -1.23; O 1.14 -2.23 2.45", "imaginary_wavenumber_cm⁻¹": 791}, "end": {"hydrogen_is": "a hydroxyl", "hydrogen": [{"nearest_O_Å": 0.987, "next_O_Å": 1.73, "between_those_O_Å": 2.59, "nearest_O's_metals": "In at 2.09 Å (5 O), In at 2.23 Å (6 O), In at 2.48 Å (6 O)", "Bader_charge_e": 0.6}]}, "end_over_the_start_eV": {"r²SCAN": 0.48, "HSE06": 0.54, "DD-PBE0": 0.54, "HISS": 0.7, "HSE06, relaxed": 0.53}, "barrier_eV": {"r²SCAN": 0.78, "HSE06": 0.85, "DD-PBE0": 0.86, "HISS": 1.07, "HSE06, relaxed": 0.85}, "barrier's_range_across_methods": {"eV": 0.29, "percent_of_their_mean": 33}, "zero-point_change_eV": -0.15, "rates": {"100 °C": {"prefactor_THz": 85.0, "log10_of_the_rate_per_second": {"r²SCAN": 3.4, "HSE06": 2.4, "DD-PBE0": 2.4, "HISS": -0.6, "HSE06, relaxed": 2.4}, "range_in_decades": 3.9, "H's_rate_over_D's": 3.6}, "250 °C": {"prefactor_THz": 25.0, "log10_of_the_rate_per_second": {"r²SCAN": 5.9, "HSE06": 5.2, "DD-PBE0": 5.2, "HISS": 3.1, "HSE06, relaxed": 5.2}, "range_in_decades": 2.8, "H's_rate_over_D's": 2.7}, "400 °C": {"prefactor_THz": 13.0, "log10_of_the_rate_per_second": {"r²SCAN": 7.3, "HSE06": 6.8, "DD-PBE0": 6.7, "HISS": 5.1, "HSE06, relaxed": 6.7}, "range_in_decades": 2.2, "H's_rate_over_D's": 2.2}}}, {"hop": "the proton moves to another O", "saddles_on_the_way": 3, "H_moves_Å": [1.84], "film's_change": {"furthest_move": "Zn by 1.50 Å", "move_over_0.5_Å": "4 Zn, 5 O and 1 In", "bonds_broken": "4 In–O and 2 Zn–O", "bonds_made": "4 In–O and 3 Zn–O"}, "saddle": {"its_unstable_mode_moves_most": "H", "hydrogen": [{"nearest_O_Å": 1.202, "next_O_Å": 1.31, "between_those_O_Å": 2.44, "nearest_O's_metals": "In at 2.11 Å (5 O), In at 2.20 Å (5 O), In at 2.44 Å (6 O)", "Bader_charge_e": 0.59}], "atoms_within_3.5_Å_of_the_moving_H_xyz": "H 0.00 0.00 0.00; O -0.80 -0.23 0.87; O 1.12 0.51 -0.45; In 0.74 1.59 1.36; In 0.45 -1.66 1.80; Zn 2.81 -0.58 -0.25; O 1.51 -0.02 2.69; O -0.99 2.88 0.57; O -0.95 -2.19 -1.97; O -1.44 1.18 -2.53; Zn -1.15 2.71 -1.32; In -2.33 -0.74 -2.12; In -2.93 -0.15 1.39; In 0.78 0.96 -3.09; O -3.33 0.17 -0.59; O 2.45 -2.07 1.10", "imaginary_wavenumber_cm⁻¹": 1224}, "end": {"hydrogen_is": "a hydroxyl", "hydrogen": [{"nearest_O_Å": 0.969, "next_O_Å": 2.5, "between_those_O_Å": 2.87, "nearest_O's_metals": "In at 2.17 Å (5 O), In at 2.24 Å (5 O), In at 2.48 Å (6 O)", "Bader_charge_e": 0.58}]}, "end_over_the_start_eV": {"r²SCAN": 0.33, "HSE06": 0.39, "DD-PBE0": 0.4, "HISS": 0.53, "HSE06, relaxed": 0.39}, "barrier_eV": {"r²SCAN": 1.06, "HSE06": 1.14, "DD-PBE0": 1.15, "HISS": 1.39, "HSE06, relaxed": 1.12}, "barrier's_range_across_methods": {"eV": 0.33, "percent_of_their_mean": 28}, "zero-point_change_eV": -0.17, "rates": {"100 °C": {"prefactor_THz": 4200.0, "log10_of_the_rate_per_second": {"r²SCAN": 1.3, "HSE06": 0.2, "DD-PBE0": 0.1, "HISS": -3.1, "HSE06, relaxed": 0.5}, "range_in_decades": 4.4, "H's_rate_over_D's": 7.0}, "250 °C": {"prefactor_THz": 650.0, "log10_of_the_rate_per_second": {"r²SCAN": 4.6, "HSE06": 3.8, "DD-PBE0": 3.8, "HISS": 1.4, "HSE06, relaxed": 4.0}, "range_in_decades": 3.2, "H's_rate_over_D's": 3.5}, "400 °C": {"prefactor_THz": 280.0, "log10_of_the_rate_per_second": {"r²SCAN": 6.5, "HSE06": 5.9, "DD-PBE0": 5.9, "HISS": 4.0, "HSE06, relaxed": 6.1}, "range_in_decades": 2.5, "H's_rate_over_D's": 2.6}}}], "notes": ["The search ended while the defect was still finding lower forms, so few of this one's hops were tried."]}, {"charge": "−1", "start": {"hydrogen_is": "H on metal", "hydrogen": [{"nearest_O_Å": 2.609, "its_metals": "Zn at 1.67 Å (3 O), In at 2.04 Å (5 O)", "Bader_charge_e": -0.46}]}, "search": "22 relaxations at neighbouring places, 15 NEBs and 18 saddles", "ionising": "It can give electrons to the conduction band, as it becomes a hydroxyl. In r²SCAN the lowest such way found has its top 0.78 eV over the start. That is only an upper bound, and has no rate, since the band lies well over its true edge at this k-point.", "hops": [{"hop": "H moves among the metals", "saddles_on_the_way": 2, "H_moves_Å": [2.6], "film's_change": {"furthest_move": "O by 1.06 Å", "move_over_0.5_Å": "5 O, 1 In and 1 Zn", "bonds_broken": "3 In–O and 1 Zn–O", "bonds_made": "3 In–O and 3 Zn–O"}, "saddle": {"its_unstable_mode_moves_most": "H", "hydrogen": [{"nearest_O_Å": 2.319, "its_metals": "In at 1.79 Å (4 O), In at 2.31 Å (5 O)", "Bader_charge_e": -0.39}], "atoms_within_3.5_Å_of_the_moving_H_xyz": "H 0.00 0.00 0.00; In -1.78 -0.11 0.15; In 0.33 1.31 -1.87; O 1.39 1.50 1.09; O 0.67 -0.63 -2.33; Zn 2.48 -0.13 1.18; O -1.34 0.14 2.40; O -1.97 1.61 -1.11; O -1.90 -1.94 -0.83; In 0.21 1.84 2.73; O 0.19 3.18 -0.96; In -0.02 -1.32 3.16; In 2.44 -1.67 -1.79; In -0.85 -2.05 -2.69; O 2.45 1.79 -1.73", "imaginary_wavenumber_cm⁻¹": 86}, "end": {"hydrogen_is": "H on metal", "hydrogen": [{"nearest_O_Å": 2.346, "its_metals": "In at 1.77 Å (4 O), In at 1.95 Å (4 O)", "Bader_charge_e": -0.4}]}, "end_over_the_start_eV": {"r²SCAN": 0.27, "HSE06": 0.33, "DD-PBE0": 0.33, "HISS": 0.44, "HSE06, relaxed": 0.33}, "barrier_eV": {"r²SCAN": 0.51, "HSE06": 0.56, "DD-PBE0": 0.56, "HISS": 0.67, "HSE06, relaxed": 0.55}, "barrier's_range_across_methods": {"eV": 0.15, "percent_of_their_mean": 27}, "zero-point_change_eV": -0.05, "other_saddles_that_slow_it": [{"over_r²SCAN's_highest_eV": {"r²SCAN": -0.05, "HSE06": -0.1, "DD-PBE0": -0.09, "HISS": -0.09}, "imaginary_wavenumber_cm⁻¹": 150, "zero-point_change_eV": -0.06, "prefactor_THz": {"100 °C": 27.0, "250 °C": 19.0, "400 °C": 17.0}}], "rates": {"100 °C": {"prefactor_THz": 52.0, "log10_of_the_rate_per_second": {"r²SCAN": 6.7, "HSE06": 6.1, "DD-PBE0": 6.2, "HISS": 4.7, "HSE06, relaxed": 6.3}, "range_in_decades": 2.0, "H's_rate_over_D's": 1.2}, "250 °C": {"prefactor_THz": 43.0, "log10_of_the_rate_per_second": {"r²SCAN": 8.5, "HSE06": 8.2, "DD-PBE0": 8.2, "HISS": 7.1, "HSE06, relaxed": 8.3}, "range_in_decades": 1.4, "H's_rate_over_D's": 1.1}, "400 °C": {"prefactor_THz": 40.0, "log10_of_the_rate_per_second": {"r²SCAN": 9.5, "HSE06": 9.3, "DD-PBE0": 9.3, "HISS": 8.4, "HSE06, relaxed": 9.3}, "range_in_decades": 1.1, "H's_rate_over_D's": 1.1}}, "notes": ["Its rates, and H's over D's (in r²SCAN), count the other saddle given too, while the barrier and the prefactor beside them are those of r²SCAN's highest alone. A height over it is from single points at both saddles, as the search left them, with spin tested only at a narrow gap. Relaxed HSE06 takes HSE06's."]}, {"hop": "H moves among the metals", "saddles_on_the_way": 3, "H_moves_Å": [5.88], "film's_change": {"furthest_move": "O by 1.14 Å", "move_over_0.5_Å": "3 O and 2 In", "bonds_broken": "2 In–O and 1 Zn–O", "bonds_made": "3 In–O and 1 Zn–O"}, "saddle": {"its_unstable_mode_moves_most": "H", "hydrogen": [{"nearest_O_Å": 2.224, "its_metals": "Zn at 1.63 Å (4 O), In at 1.95 Å (4 O), In at 2.42 Å (6 O)", "Bader_charge_e": -0.41}], "atoms_within_3.5_Å_of_the_moving_H_xyz": "H 0.00 0.00 0.00; Zn 0.05 1.40 -0.83; In -0.34 -1.74 -0.81; O 0.11 -1.76 1.36; O 0.21 1.98 1.09; O -0.27 -0.30 -2.34; In 1.71 0.25 1.69; O -2.29 -1.52 -0.13; O 2.78 -0.30 0.01; O 1.71 1.47 -1.91; Zn -1.66 1.79 1.82; In -1.97 -1.66 1.90", "imaginary_wavenumber_cm⁻¹": 173}, "end": {"hydrogen_is": "H on metal", "hydrogen": [{"nearest_O_Å": 2.395, "its_metals": "Zn at 1.69 Å (4 O), In at 1.96 Å (4 O)", "Bader_charge_e": -0.45}]}, "end_over_the_start_eV": {"r²SCAN": 0.42, "HSE06": 0.44, "DD-PBE0": 0.44, "HISS": 0.5, "HSE06, relaxed": 0.42}, "barrier_eV": {"r²SCAN": 1.09, "HSE06": 1.11, "DD-PBE0": 1.12, "HISS": 1.23, "HSE06, relaxed": 1.09}, "barrier's_range_across_methods": {"eV": 0.15, "percent_of_their_mean": 13}, "zero-point_change_eV": -0.02, "rates": {"100 °C": {"prefactor_THz": 50.0, "log10_of_the_rate_per_second": {"HSE06": -1.3, "DD-PBE0": -1.4, "HISS": -3.0, "HSE06, relaxed": -1.0}, "range_in_decades": 1.9, "H's_rate_over_D's": 1.0}, "250 °C": {"prefactor_THz": 52.0, "log10_of_the_rate_per_second": {"HSE06": 3.0, "DD-PBE0": 3.0, "HISS": 1.8, "HSE06, relaxed": 3.2}, "range_in_decades": 1.4, "H's_rate_over_D's": 1.1}, "400 °C": {"prefactor_THz": 53.0, "log10_of_the_rate_per_second": {"HSE06": 5.4, "DD-PBE0": 5.4, "HISS": 4.5, "HSE06, relaxed": 5.6}, "range_in_decades": 1.1, "H's_rate_over_D's": 1.1}}, "notes": ["At the saddle, in r²SCAN, the highest filled level lies over the conduction edge or within 0.3 eV of it, so in a larger cell the band may take its electrons."]}]}], "note_on_the_runs": "A run of rough relaxations has up to four, with the time of all and the steps of the longest.", "run_times": ["rough r²SCAN relaxations of a search, in our DFT code, 9 runs (169 atoms): 284 to 626 s each on 4 vCPUs (AMD EPYC).", "rough r²SCAN bands, with their saddles and descents, in our DFT code, 65 runs (169 atoms): 108 to 2,027 s each on 8 vCPUs (AMD EPYC, Intel Xeon).", "a rough r²SCAN saddle and its descents, in our DFT code, 2 runs (169 atoms): 746 to 805 s each on 4 vCPUs (AMD EPYC).", "r²SCAN saddle search and single point, in our DFT code, 6 runs (169 atoms): 268 to 829 s each on 8 vCPUs (AMD EPYC, Intel Xeon).", "single points in HSE06, DD-PBE0, HISS, with the search for lower states, in our DFT code, 4 runs (169 atoms): 38 to 54 s each on one H100.", "HSE06 saddle search and single point, in our DFT code (169 atoms): 29 s on one H100.", "r²SCAN relaxation and single point, in our DFT code, 5 runs (169 atoms): 184 to 271 s each on 8 vCPUs (AMD EPYC, Intel Xeon).", "HSE06 relaxation and single point, in our DFT code (169 atoms): 24 s on one H100.", "the whole cell's rough r²SCAN force constants, by finite differences, in our DFT code, 8 runs (169 atoms): 178 to 217 s each on one H100.", "HSE06 saddle search and single point, in our DFT code, 4 runs (169 atoms): 29 to 32 s each on one H200.", "single points in HSE06, DD-PBE0, HISS, with the search for lower states, in our DFT code, 6 runs (169 atoms): 43 to 97 s each on one H200.", "HSE06 relaxation and single point, in our DFT code, 4 runs (169 atoms): 22 to 26 s each on one H200.", "the whole cell's rough r²SCAN force constants, by finite differences, in our DFT code, 3 runs (169 atoms): 172 to 200 s each on one H200.", "rough r²SCAN relaxations of a search, in our DFT code, 3 runs (169 atoms): 132 to 308 s each on 8 vCPUs (AMD EPYC).", "single points in r²SCAN, HSE06, DD-PBE0, HISS, with the search for lower states, in our DFT code, 6 runs (169 atoms): 40 to 80 s each on one H100."]}